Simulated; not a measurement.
{"title": "Diffusion of Os through NiAl, by Al vacancies", "series": ["Guests in NiAl, on the Al site", "Os in intermetallic compounds, on a host atom's site"], "method": "Plane-wave PAW DFT in our DFT code, in a neutral periodic cell of the ideal crystal, of fixed size, at 0 K, with no zero-point energy or spin–orbit coupling. The learned potential PET-OMat-S 1.0 proposed starting structures, and gives none of the values. r²SCAN relaxed them with quicker settings: a 2×2×2 k-mesh, a smearing of 0.2 eV, coarser grids, larger cores for a host's late metals, and plane waves that fade out around 390 eV. r²SCAN's energies are single points at those structures, on a 6×6×6 mesh (interpolated from a coarser one) with that cutoff at 570 eV and a search for lower electronic and magnetic states, and are extrapolated from a smearing of 0.1 eV to none. PBEsol, RPBE and optB86b-vdW gave single points on the coarse mesh, with spin only where r²SCAN has moments and with those structures stretched to each one's own lattice, and take r²SCAN's correction for the mesh.", "search": "The potential found 14 forms and tried 73 paths between them. r²SCAN then made 20 relaxations, screened the saddles that could matter by single points, and made 7 climbing-image elastic bands, from bent starts. No saddle's vibrations were calculated. The search allows one vacancy, within 5.2 Å of the guest, and at most one host atom on a wrong site, so it leaves out clusters of vacancies. This is diffusion through the perfect lattice, while in a real film grain boundaries are often much faster.", "definitions": "The migration barrier is the highest saddle of the lowest path found on which the guest can travel without end, over the defect's lowest form. The pair has to travel as a whole, so the vacancy must also get round the guest, or leave it and come back. A binding energy is positive where the two attract. The activation energies are the highest saddle over the lone guest on its site, with and without the cost of making the vacancy, and hold at low temperature while few guests are paired. But where a vacancy costs less than the binding energy, most guests on these sites are paired in equilibrium, so the one with equilibrium vacancies counts from the pair, and equals the migration barrier. Clusters aren't allowed for. A guest that prefers another sort of site has to pay that difference too. A removed host atom goes to a reservoir at either of two limits. Each is where the host meets that pure element (face-centred cubic Ni; face-centred cubic Al) or, if that comes first, where the other element's vacancies cost nothing. Each method has its own limits, which are named as in r²SCAN. These are outer bounds, which ignore antisites, the host's other compounds and any that the guest would form. A relaxation volume is by how much the defect would swell a free crystal, and directions are on the conventional cell's three axes.", "known_errors": "Against measurements, the main method's activation energies with equilibrium vacancies, taken at a pure element's chemical potential or midway between the two and not at these records' narrower limits, were 51% off on average (2.25 eV, and at worst 101% too high, for Mo in MoSi₂) for 10 cases in TiC, ZrC, NbC, NiAl, MoSi₂, TiSi₂, CoSi₂ and TiN, and 9 were too high. That misses our mark for the values. The other functionals erred alike. The cell's size and the search's limits explain a part. The rest, which wasn't tested, is probably that real samples are off stoichiometry, and diffuse by clusters of defects or along boundaries. So diffusion in a real film may be many decades faster. The barrier wasn't checked apart from the other terms. In tests, a final mesh 1.6 times as dense moved 9 barriers by 0.01 eV on average (0.4% of their size, and 0.03 eV at most), and 21 vacancies' formation energies by 0.03 eV on average (1.4% of their size, and 0.13 eV at most). Cells of twice the size moved 14 barriers by 0.09 eV on average (3.0% of their size, and 0.39 eV at most), and 12 vacancies' formation energies by 0.07 eV on average (2.3% of their size, and 0.29 eV at most). VASP in our DFT code's place moved 7 barriers by 0.01 eV on average (0.3% of their size, and 0.02 eV at most), and 4 vacancies' formation energies by 0.01 eV on average (0.3% of their size, and 0.02 eV at most). The search can miss a lower path or form. Of 53 routes that a test searched again, twice as hard and with other potentials, 4 ended with a saddle or a resting form over 0.1 eV lower, and 2 with one that much higher, by up to 23% of the barrier. Binding energies are less sure in proportion. The denser mesh moved 7 of them by 0.03 eV on average (9% of their size, and 0.06 eV at most), and the larger cells moved 10 by 0.04 eV (10%, and 0.14 eV at most).", "doubts": ["Some of these results are doubtful; see the notes after them."], "host": {"name": "NiAl", "structure": "CsCl type", "space_group": "Pm-3m (221)", "r²SCAN lattice constants, Å": [2.864, 2.864, 2.864], "r²SCAN bulk modulus, GPa": 176, "supercell": "108 sites, at least 12.15 Å from their images", "formation energy, eV per atom": {"r²SCAN": -0.67, "PBEsol": -0.67, "RPBE": -0.64, "optB86b-vdW": -0.66}, "r²SCAN mean Bader charges, e": {"Ni": -1.94, "Al": 1.94}, "r²SCAN chemical potentials, in eV from the pure elements'": {"Ni-rich": {"Ni": 0.0, "Al": -1.35}, "Al-rich (where Ni vacancies cost nothing)": {"Ni": -1.06, "Al": -0.29}}}, "values": {"migration barrier, eV": {"r²SCAN": 2.31, "PBEsol": 1.97, "RPBE": 1.95, "optB86b-vdW": 1.94}, "vacancy's formation energy, eV": {"against pure Al": {"r²SCAN": 2.3, "PBEsol": 2.22, "RPBE": 2.09, "optB86b-vdW": 2.13}, "Ni-rich": {"r²SCAN": 0.96, "PBEsol": 0.88, "RPBE": 0.81, "optB86b-vdW": 0.82}, "Al-rich (where Ni vacancies cost nothing)": {"r²SCAN": 2.01, "PBEsol": 2.0, "RPBE": 1.85}}, "activation energy with equilibrium vacancies, eV": {"Ni-rich": {"PBEsol": 2.67, "RPBE": 2.36, "optB86b-vdW": 2.45}, "Al-rich (where Ni vacancies cost nothing)": {"PBEsol": 3.79, "RPBE": 3.4, "optB86b-vdW": 3.51}}, "the lone vacancy": "It rebuilds itself, which gains 0.47 eV in r²SCAN with the quicker settings. Empty or shared site: Ni. An atom of Ni stands on a site of Al.", "the path's highest hop that moves the guest": {"in which": "the guest moves 2.33 Å", "its top over the lowest pair, eV": {"r²SCAN": 1.47, "PBEsol": 1.25, "RPBE": 1.26, "optB86b-vdW": 1.25}}, "directions": "That barrier is for travel in all three dimensions."}, "rates": {"about": "Each is log₁₀ of a rate in s⁻¹, as ν exp(−E/kT) with that functional's energy. ν is 5.8 THz, the frequency in a sine-shaped well of the limiting hop's r²SCAN height, length and mass. That leaves out the entropy and the number of equivalent hops, which can add two or more decades, and an error of 0.1 eV is 0.75 decades at 400 °C.", "one pair's passages over the highest saddle": {"100 °C": {"r²SCAN": -18.5, "PBEsol": -13.9, "RPBE": -13.6, "optB86b-vdW": -13.4}, "400 °C": {"r²SCAN": -4.6, "PBEsol": -2.0, "RPBE": -1.9, "optB86b-vdW": -1.7}, "800 °C": {"r²SCAN": 1.9, "PBEsol": 3.5, "RPBE": 3.6, "optB86b-vdW": 3.7}}}, "the lowest form, in r²SCAN": {"form": "The guest is on a site of Ni, 0.05 Å from its centre. Empty or shared site: Al (2.5 Å from the guest). An atom of Ni (2.5 Å from the guest) stands on a site of Al.", "guest's nearest atoms' distances, Å": {"Al": [2.48, 2.48, 2.49, 2.51, 2.53, 2.53], "Ni": [2.53, 2.8, 2.86, 2.86, 2.87, 2.87, 2.92]}, "guest's Bader charge, e": -2.93, "guest's Bader volume, Å³": 26.3, "guest's moment, μB": 0.0, "relaxation volume, Å³": -4.7, "atoms around the guest (x y z from it, Å)": "Al 1.44 1.42 -1.43; Al -1.44 1.42 1.44; Al 1.44 -1.44 1.44; Al -1.44 -1.46 -1.44; Al 1.44 -1.49 -1.45; Al -1.45 -1.49 1.44; Ni 1.47 1.44 1.47; Ni -0.03 2.80 -0.03; Ni -0.01 -0.02 -2.86; Ni -2.86 -0.02 -0.02; Ni -0.02 -0.04 2.87; Ni 2.87 -0.04 -0.02; Ni -0.01 -2.92 -0.01"}, "the highest saddle, in r²SCAN": {"on a hop in which": "an atom of Al moves 2.82 Å", "that atom's nearest atoms' distances, Å": {"Ni": [2.26, 2.27, 2.32, 2.33], "Al": [2.9]}, "guest's nearest atoms' distances, Å": {"Ni": [2.48, 2.49, 2.53, 2.53, 2.55, 2.56, 2.61, 2.61], "Al": [2.66, 2.85, 2.89, 2.89, 3.0]}, "guest's Bader charge, e": -1.1, "guest's Bader volume, Å³": 19.3, "guest's moment, μB": 0.0, "relaxation volume, Å³": 1.1, "atoms around the guest (x y z from it, Å)": "Ni 1.47 1.40 -1.43; Ni 1.47 -1.40 -1.43; Ni 1.21 1.76 1.35; Ni 1.22 -1.76 1.34; Ni -1.49 -1.54 1.38; Ni -1.49 1.55 1.38; Ni -1.53 -1.43 -1.55; Ni -1.53 1.43 -1.55; Al 0.01 0.00 2.66; Al -2.82 0.00 -0.05; Al -0.01 0.00 -2.85; Al -0.10 -2.88 -0.16; Al -0.11 2.88 -0.17; Al 2.64 0.01 1.43"}, "path": {"about": "Energies here are r²SCAN's with the quicker settings, over form A, which is the lowest with the final ones. These hops can be repeated without end, and each round advances the guest by 4.05 Å along [0 1 -1] on average.", "forms": {"A": {"energy, eV": 0.0, "form": "The guest is on a site of Ni, 0.05 Å from its centre. Empty or shared site: Al (2.5 Å from the guest). An atom of Ni (2.5 Å from the guest) stands on a site of Al."}, "B": {"energy, eV": 0.03, "form": "The guest is on a site of Ni, 0.02 Å from its centre. Empty or shared site: Al (2.5 Å from the guest). An atom of Ni (2.5 Å from the guest) stands on a site of Al."}, "C": {"energy, eV": 0.11, "form": "The guest is on a site of Al, 0.13 Å from its centre. Empty or shared site: Ni (2.4 Å from the guest). An atom of Ni (3.8 Å from the guest) stands on a site of Al."}, "D": {"energy, eV": 0.78, "form": "The guest is on a site of Al, 0.04 Å from its centre. Empty site: Al (4.0 Å from the guest)."}, "E": {"energy, eV": 0.92, "form": "The guest is on a site of Al, 0.03 Å from its centre. Empty site: Al (2.9 Å from the guest)."}}, "hops": [{"from": "A", "to": "B", "in which": "an atom of Al moves 2.85 Å", "top, eV": 1.7}, {"from": "B", "to": "A", "in which": "an atom of Al moves 2.85 Å", "top, eV": 1.7}, {"from": "A", "to": "C", "in which": "the guest moves 2.33 Å", "top, eV": 1.48}, {"from": "C", "to": "D", "in which": "an atom of Ni moves 2.28 Å", "top, eV": 1.02}, {"from": "D", "to": "E", "in which": "an atom of Al moves 2.82 Å", "top, eV": 2.3}, {"from": "E", "to": "D", "in which": "an atom of Al moves 2.82 Å", "top, eV": 2.3}, {"from": "D", "to": "C", "in which": "an atom of Ni moves 2.28 Å", "top, eV": 1.02}, {"from": "C", "to": "A", "in which": "the guest moves 2.33 Å", "top, eV": 1.48}]}, "notes_on_the_results": {"doubts": ["With the quicker settings r²SCAN also found a structure 0.35 eV under the lowest pair, in which two or more host atoms are on wrong sites. It isn't counted.", "A host atom's hop limits the path, and atoms can take wrong sites well under its top. Cycles with two host atoms on wrong sites weren't tried, so the barrier is an upper bound."]}, "run_times": ["r²SCAN relaxation of the perfect supercell, in our DFT code (108 atoms): 32 s on 16 vCPUs (AMD EPYC).", "r²SCAN single points at the full cutoff, on the fine mesh with a search for lower electronic states, and on the coarse mesh, in our DFT code, 2 runs (107 to 108 atoms): 547 to 734 s each on 32 vCPUs (AMD EPYC).", "single points in PBEsol, RPBE, optB86b-vdW, in our DFT code, 2 runs (107 to 108 atoms): 159 to 250 s each on 8 vCPUs (AMD EPYC).", "relaxations of a reference crystal or molecule in each functional, in our DFT code, 8 runs (1 to 2 atoms): 6 to 22 s each on 8 vCPUs (AMD EPYC).", "a search for forms and paths with the learned potential PET-OMat-S 1.0, which only proposes structures (107 atoms): 549 s on 8 vCPUs (AMD EPYC).", "a stretch of the search for the lowest path, which is many r²SCAN relaxations and elastic bands, in our DFT code (107 atoms): 160 s on one H100.", "r²SCAN single points at the full cutoff, on the fine mesh with a search for lower electronic states, and on the coarse mesh, in our DFT code, 6 runs (107 to 108 atoms): 54 to 87 s each on one H100.", "single points in PBEsol, RPBE, optB86b-vdW, in our DFT code, 2 runs (107 to 108 atoms): 11 to 27 s each on one H100.", "a search for single sites' forms with the learned potential PET-OMat-S 1.0, which only proposes structures, 2 runs (107 to 108 atoms): 35 to 195 s each on 4 vCPUs (AMD EPYC, Intel Xeon).", "r²SCAN relaxations of one site, in our DFT code, 2 runs (107 to 108 atoms): 54 to 119 s each on 8 vCPUs (AMD EPYC, AMD EPYC 9755)."]}